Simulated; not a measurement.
{"film": "amorphous In–Zn oxide (In:Zn = 5:1)", "defect": "one added H", "method": "Plane-wave PAW DFT in VASP 6.6.1, with the potentials In_d, Ga_d_GW, Zn, O and H, at 450 eV, in a periodic amorphous cell of about 72 metal atoms, made self-consistent at the one k-point (¼, ¼, ¼). Each run begins with a rough one in PBEsol, which in a charged cell gives a BRMIX warning, as it starts from neutral atoms. Every run is a single point at a structure that r²SCAN relaxed in our DFT code, in a cell that a learned potential had quenched. A defect's structure is a minimum from a search about one site. It needn't be the lowest there, nor its charge the stable one. The cell has one defect for about 100 O, and a uniform background cancels any charge. Its O are matched to the perfect film's by the least movement, which also names any vacant site, and a distance from the defect is from the nearest of that site and its H. r²SCAN and LAK are meta-GGAs, and HSE06 is a screened hybrid. A shift is a core electron's binding energy, as XPS sees it, less its element's mean in the perfect cell. An initial-state shift has no hole, and is that of the depth of r²SCAN's 1s level, for the metals too. A shift with the hole comes from the cost in total energy of taking an electron from one atom's O 1s, In 3d, Ga 2p or Zn 2p shell and out of the cell, while the valence electrons relax, without spin, and the atoms and the other core electrons are held. That cost less the 1s level's depth is set against its mean over eight O, or two atoms of that metal, drawn at random from the perfect cell, and the difference is added to the initial-state shift. A defect's cell is aligned with the perfect one on the levels of the half of the atoms that lie furthest from the defect. The atoms described are any hydroxyl's O, the nearest metal to any H on metal and, where electrons are trapped, the nearby metal or pair of metals whose spheres gain most s electrons in r²SCAN. Beside an H, those must also match the metals that hold the electrons in our DFT code. If that leaves no O or no metal, the most changed one is added, which is that within 4 Å whose 1s level the defect moves most, up or down. In, Ga and Zn count as bonded to O within 2.65, 2.35 and 2.5 Å, and to H within 2.45, 2.2 and 2.25, and H to O within 1.3.", "film's_making": "The film is modelled by 7 cubic, periodic and stoichiometric cells of 174 atoms, with no surface and no hydrogen of their own. A learned potential cooled each from a melt, at 30 K/ps from 1,900 to 700 K, at no pressure. Most compositions were cooled more slowly, but those like this one then tend to crystallise. 1 more of this film's cells was dropped for beginning to crystallise. r²SCAN relaxed the cells to zero pressure, though a cube keeps a shear stress of about 1 GPa, and aged them: it put a vacancy (neutral, and +2) or a proton at each O, or a hydride beside each metal atom, relaxed, undid that and relaxed again, and kept any form that was over 0.04 eV lower with no O–O or metal–metal bond. A wider search can still find lower ones. A sputtered or ALD film isn't made so, and its structure may differ.", "known_errors": "An initial-state shift can have the wrong sign beside a defect: in our first 450 or so defects, r²SCAN's hole added 0.4 to 1.0 eV at a hydroxyl, and took 0.3 to 1.0 eV from a metal with trapped electrons, 0.2 ± 0.1 from a hydride's metal and 0.1 ± 0.2 from an O beside a vacancy. Beside a charged defect that was alone, with no free carriers, the shifts would be roughly 0.2 eV higher for each positive charge and lower for each negative one, which can be 100% of them, and that isn't added. The few drawn atoms leave the zero of the shifts with a hole unsure by about 0.04 eV, or 8% of a shift of 0.5 eV. In five defects' cells, a cutoff of 600 eV or four k-points moved r²SCAN's shifts by at most 0.01 eV, or 2% of their mean size. Between gases, such shifts were within about 5% of those of PySCF with all electrons, though each metal had only two or three gases. No larger cell was tried, and no second code has repeated a film.", "lab_check": "Against hydroxyls' measured O 1s shifts in eight crystalline hydroxides and oxyhydroxides, r²SCAN's were 14% (0.16 eV) off on average, mostly too small, which passes our bar of 25%. LAK's and HSE06's were 12% off. In amorphous InGaZnO₄, ZnGa₂O₄ and ZnAl₂O₄, seven separations of O 1s from a metal's line, less the same in that metal's own oxide, were 92% (0.23 eV) off in r²SCAN, which misses that bar, though the sources themselves scatter by 0.1 to 0.3 eV. The shifts of metal–metal bonds in GaSe and InSe had the right sign and were 33% too small, but are too few for a test. No shift at a vacancy or a hydride was checked.", "series": "XPS shifts: added H atoms in amorphous In–Zn oxide (In:Zn = 5:1)", "cell": {"name": "cell 3, site 108", "atoms_with_no_defect": "In60 Zn12 O102", "side_Å": 13.24, "film's_density_g/cm³": 6.63}, "charge": "+1", "hydrogen_is": "a hydroxyl", "atoms_within_4_Å_of_the_defect_or_described_below,_by_their_numbers_in_this_cell,_xyz_in_Å": "H 174: 0.00 0.00 0.00; O 130: 0.11 -0.88 0.44; O 134: -0.25 1.59 -0.79; Zn 62: 1.98 -1.27 -0.21; O 95: -1.31 1.14 1.95; In 34: -2.20 1.43 0.07; O 137: 2.14 0.07 -1.64; In 53: -0.53 -0.82 2.53; In 25: 0.79 1.30 -2.63; In 39: -0.55 -3.01 -0.37; O 108: -1.32 -2.23 -2.12; O 133: 1.13 0.44 3.15; O 116: -3.34 -0.37 -0.38; O 165: 1.52 -2.98 -1.09; In 0: 0.68 3.49 -0.38; O 99: -0.25 -3.18 1.67; In 13: 0.65 2.39 2.69; O 114: 3.57 -0.60 0.72; O 91: 0.42 -0.43 -3.83; O 87: -0.40 3.70 1.38", "atoms": [{"line": "O 1s of atom 130", "is": "a hydroxyl's O", "neighbours_(and_how_many_O_each_metal_has)": "Zn at 2.02 Å (4 O), In at 2.18 Å (6 O), In at 2.37 Å (6 O); H at 0.992 Å", "from_the_defect_Å": 0.99, "in_the_perfect_film": "Zn at 1.99 Å (4 O), In at 2.17 Å (6 O), In at 2.22 Å (5 O), In at 2.23 Å (6 O)", "moved_from_there_Å": 0.29, "initial-state_shift_in_r²SCAN_eV": 0.73, "of_which_the_change_from_the_perfect_film_eV": 0.73, "shift_with_the_hole_eV": {"r²SCAN": 1.46, "LAK": 1.57, "HSE06": 1.47}}, {"line": "In 3d of atom 34", "is": "the most changed metal within 4 Å", "neighbours": "O at 2.06, 2.10, 2.14, 2.17 and 2.50 Å; nearest metal In at 3.15 Å", "from_the_defect_Å": 2.62, "in_the_perfect_film": "O at 2.04, 2.09, 2.12, 2.17 and 2.22 Å; nearest metal Zn at 3.25 Å", "moved_from_there_Å": 0.94, "initial-state_shift_in_r²SCAN_eV": 0.28, "of_which_the_change_from_the_perfect_film_eV": 0.64, "shift_with_the_hole_eV": {"r²SCAN": 0.2, "LAK": 0.19, "HSE06": 0.22}}], "other_atoms_within_4_Å": {"columns": "the atom (and its neighbours), its distance from the defect in Å, its initial-state shift in r²SCAN, and the change in that from the perfect film, in eV", "rows": ["O 134 (In3) 1.79 -0.15 0.30", "Zn 62 (4 O) 2.36 -0.14 0.02", "O 95 (In4) 2.61 -0.16 0.04", "O 137 (In2Zn) 2.70 -0.79 -0.03", "In 53 (6 O) 2.71 0.43 0.10", "In 25 (6 O) 3.04 -0.52 0.14", "In 39 (6 O) 3.08 0.05 0.19", "O 108 (In3) 3.35 0.14 0.23", "O 133 (In4) 3.38 0.14 0.06", "O 116 (In4) 3.38 0.52 0.43", "O 165 (In2Zn, was In3Zn) 3.52 -0.10 0.06", "In 0 (5 O) 3.58 -0.09 0.23", "O 99 (In4) 3.60 0.01 0.07", "In 13 (6 O) 3.66 0.40 0.11", "O 114 (In3Zn) 3.69 -0.02 0.14", "O 91 (In4) 3.87 -0.20 0.11", "O 87 (In3) 3.97 0.16 0.19"]}, "initial-state_shifts_in_r²SCAN_of_the_cell's_101_O_other_than_a_hydroxyl's": {"mean_change_from_the_perfect_film_of_the_11_within_4_Å_eV": 0.15, "greatest_eV": {"here": 0.78, "at_the_same_sites_in_the_perfect_film": 0.75}, "number_over_+0.8_eV": {"here": 0, "at_the_same_sites_in_the_perfect_film": 0}}, "rough_addition_to_the_shifts_beside_the_defect_if_it_were_alone,_with_no_background_or_free_carriers,_as_a_point_charge_in_the_film's_calculated_static_permittivity_eV": 0.16, "mean_seconds_for_one_hole_on_16_vCPUs,_with_the_last_two_starting_from_r²SCAN's_orbitals": {"the start in PBEsol": 249, "r²SCAN": 364, "LAK": 476, "HSE06": 2064}, "run_times": ["r²SCAN ground state, with core levels and field gradients, in VASP, 2 runs (174 to 175 atoms): 604 to 653 s each on 16 vCPUs (AMD EPYC).", "single points with a core hole in r²SCAN, then LAK, then HSE06, in VASP, 2 runs (175 atoms): 2,650 to 3,659 s each on 16 vCPUs (AMD EPYC, Intel Xeon).", "LAK ground state, with core levels and field gradients, in VASP (175 atoms): 641 s on 16 vCPUs (AMD EPYC).", "HSE06 ground state, with core levels and field gradients, in VASP (175 atoms): 3,030 s on 16 vCPUs (AMD EPYC)."]}